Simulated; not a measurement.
{"formula": "Ca2YAg3", "space_group": "Cmmm", "property": "orbital make-up of the electronic states", "method": {"name": "r²SCAN, with Löwdin's projections of the states", "program": "our DFT code", "known_error": "In our tests on 61 crystals, our DFT code and VASP agreed within 0.05 eV on a centre and 1 point on a share nine times in ten, but another choice of orbitals often changes a share by 10 to 60% of itself, and typically moves a centre by 0.1 eV, or by 0.3 for an early metal's d and 0.7 for a metal's p."}, "notes": ["Our DFT code projects the states on free atoms' orbitals, made orthogonal by Löwdin's method, and our own script averages over energy, so counts and shares are approximate.", "A shell's centre is the mean energy of the middle 80% of its filled states, over all its element's atoms, and its marks are the means around their 10% and 90% points. Its count includes its share of the bonds, so a formally empty shell has one too.", "Energies are from the Fermi level, and states are counted down to −12 eV, or −17 for Y 4d. A shell may have gaps between its marks, so its centre is a mean and needn't be a level. Weight in a distant band can pull a mark far out, and the centre too.", "Densities of states are of both spins, and are converged to about 5%, except beside narrow peaks and in dips. Those at the Fermi level are averaged over about 0.1 eV, so beside a steep edge they take in its tail.", "The rest of the states lies in shells that aren't named, such as most elements' outer s, or in no orbital, as between the atoms. Most metals' empty p shells aren't projected on, so their neighbours' counts and shares take in part of that weight.", "The empty d shell of Ca is projected on for the shares, and not for the counts.", "The d shells of Ca and Y are wide enough to take in part of the neighbours' states, so their weight in the filled states and at the Fermi level can be too high."], "values": {"filled_shells": {"Y 4d": {"electrons_per_atom": 2.3, "centre_eV": -1.69, "lower_mark_eV": -5.2, "upper_mark_eV": -0.2}, "Ag 4d": {"electrons_per_atom": 9.8, "centre_eV": -5.07, "lower_mark_eV": -5.4, "upper_mark_eV": -4.7}}, "states_at_the_fermi_level_per_eV_per_atom": 0.65, "mean_states_per_eV_per_atom_in_ranges_from_the_fermi_level": {"−1.5 to 0 eV": 0.43, "−0.3 to 0 eV": 0.71, "0 to 0.3 eV": 0.58, "0 to 1.5 eV": 0.68}, "shares_at_the_fermi_level_percent": {"Y 4d": 30, "Ca 3d": 28, "Ag 4d": 3, "the rest": 39}, "states_at_the_fermi_level_per_eV_per_atom_of_its_element": {"Ca 3d": 0.55, "Y 4d": 1.14, "Ag 4d": 0.041}}, "structure": {"cell": {"a": 5.176, "b": 15.669, "c": 3.622}, "sites": [["Ca", "4i", 0, 0.3323, 0], ["Y", "2a", 0, 0, 0], ["Ag", "2c", 0.5, 0, 0.5], ["Ag", "4j", 0, 0.1581, 0.5]], "relaxed_in": "r²SCAN", "starting_structure": "a calculated one from the Alexandria database"}, "ground_state": {"method": "r²SCAN", "program": "our DFT code", "energy_above_hull_meV_per_atom": 19, "magnetic_order": "none"}, "notes_on_the_results": {"notes": ["Within 1.5 eV of the Fermi level the density of states, per eV and atom and averaged over about 0.1 eV, is highest (0.81) at +1.00 eV. Within 1.5 eV of the Fermi level it is lowest (0.20) at the lower end of that range."]}, "run_times": {"this_property": ["Our DFT code, r²SCAN single point with density of states, 2 runs (6 atoms, 490 k-points, 3,528-point k-mesh for the density of states): 35 s each on 16 vCPUs (Intel Xeon).", "Of these, the runs added for the analysis of the shells (methods run: r²SCAN) used 9.3 vCPU-minutes.", "Of these, the runs added for the analysis of the Fermi level (methods run: r²SCAN) used 9.3 vCPU-minutes.", "A calculation may also rest on runs that weren't added for it."]}}